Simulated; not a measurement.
{"series": "Guests making the same hops into vacancies of amorphous Hf₄₁Si₁₁N₄₈, in which only the guest changes", "guest": "Rh", "host": "amorphous Hf₄₁Si₁₁N₄₈", "what": "One Rh atom on a site of Hf, hopping into a vacancy of that site's element beside it. A real glass needn't diffuse by vacancies, which can close up, above all when it's warm.", "method": "Plane-wave PAW DFT in our DFT code, in neutral cells at the host's own lattice, with a Gaussian smearing of 0.1 eV and no vibrational terms. r²SCAN relaxed the atoms to about 0.025 eV/Å, and ran climbing-image elastic bands to 0.06, at the one k-point (¼, ¼, ¼) and without the program's default test that a top has only one unstable direction. Its energies are single points with a search for lower electronic states, on a shifted 2×2×2 mesh, with a smooth cutoff centred on 510 eV, and are extrapolated to no smearing. PBEsol and RPBE have the same structures, scaled to the host's volume in that functional, with no relaxation or search of their own, so a very low barrier can come out negative. They start from r²SCAN's state, or for a foreign guest from V to Ni afresh, with a moment on it.", "search": "The learned potential PET-MAD-S 1.6 tried 24 random vacancies, each with up to three of its nearest like atoms. 21 stayed open at both ends of a hop with a barrier, and each took its easiest such hop. r²SCAN ran 12 of them for the host's own atom, and these are among those that it confirmed. So they aren't a fair sample of all its sites, and probably favour that atom over a guest. A guest starts from that atom's band. The potential also relaxed three bowed paths for it, and r²SCAN ran the lowest that went another way, if that was about as low. Other neighbours' hops, and the vacancy's way back round the guest, weren't tried.", "definitions": "The substitution energy is that of exchanging a host atom for the guest, with both elements as reservoirs. It and the binding count from any lower state to which the host relaxed once its atom was put back (host_settled_by_eV). A vacancy's formation energy is against its own element too. The binding is positive where the guest makes the vacancy cheaper to form. The barrier is the path's top over its start. The activation over the host's own atom is the guest's barrier, less that atom's on the same hop and less the binding. An element's reference is its crystal, relaxed in each functional: face-centred cubic Rh; hexagonal close-packed Hf. A rate is (kT/h) exp(−barrier/kT), with that prefactor assumed, for a guest that is already at the start. It ignores the hop back, and so is no rate of diffusion. Neighbours lie within 0.45 Å of the sum of the two covalent radii. Charges and volumes are Bader's, and are null where the program warned of unstable basins at or beside the guest, and for Be, whose charges proved erratic. Moments are Hirshfeld's, and in a host that is otherwise no magnet a small one on the cell alone may be an artefact. atoms_near lists those within 3.6 Å of the guest, by their x, y and z from it in Å. band is at the one k-point, and gives each image's distance of the guest from its start in Å, and its energy in eV. Of the other bands, an unfinished one was usually stopped as too high, so its top is no saddle, and one to no well ends under 0.05 eV below its top. band's_warnings are the program's own codes. estimated_change_at_a_relaxed_volume_eV comes from the pressures and the bulk modulus, and isn't included in any value.", "lab_check": "This sort of host hasn't been checked. In metallic glasses, changes between guests in the main method's mean activation over the host's own atom missed those in measured activation energies of diffusion by 105% of their size.", "known_errors": "Sites differ, and one guest's barriers in one host scatter by a median 60% of their mean. A missed path leaves a barrier too high. Twice as many bowed paths from another seed moved 48 barriers by a mean of 0.000 eV (0.0% of their mean size). Going from the one k-point to the mesh moved 1309 barriers of voids and vacancies by a mean of 0.05 eV (5% of their mean size), and a 3×3×3 mesh then moved 16 voids' barriers by a mean of 0.02 eV (1% of their mean size). VASP's r²SCAN, on the same structures, differed from 23 barriers by a mean of 0.005 eV (0.5% of their mean size). The test of a top's order left 13 voids' barriers unchanged, 12 of them in metallic glasses. Three more, in trial cells of nitrides, gave no comparison, as the repeat found a lower start. No larger cell was tried.", "the_host": {"cells": "3 periodic cells with no surface, chosen from four or five for a low energy and no strong Bragg peak, though so small a cell can be partly ordered or demixed. Learned potentials quenched them from the melt (NEP89, under 1 GPa, at about 600 K/ps; PET-MAD-S 1.6 at about 300 K/ps), with springs to keep hot anions from pairing. The learned PET-MAD-S 1.6 annealed each briefly and kept whichever of 430 or more local disturbances, swaps of unlike atoms among them, lowered it, and r²SCAN relaxed it to about zero stress. Such a glass can still settle further, and a deposited film can be more porous, less pure or crystalline.", "atoms_in_a_cell": {"Hf": 46, "N": 54, "Si": 12}, "in_r²SCAN_without_spin": {"density_g_cm3": 9.89, "one_cell's_rough_bulk_modulus_GPa": 170, "states_at_the_Fermi_level_per_eV_and_atom": 0.15, "mean_Bader_charges_e": {"Hf": 2.19, "N": -1.85, "Si": -0.09}}}, "over_the_hops": {"on_Hf_sites": {"substitution_energy_eV": {"count": 4, "mean": {"r²SCAN": 2.36, "PBEsol": 2.64, "RPBE": 2.11}, "r²SCAN's_range": [2.89], "r²SCAN's_standard_error": 0.23, "methods'_agreement_beyond_0.05_eV": {"on_each_member's_sign": {"agree": 4, "disagree": 0}, "on_each_pair's_order": {"agree": 6, "disagree": 0}}}, "binding_to_the_vacancy_eV": {"count": 1, "mean": {"PBEsol": -0.46, "RPBE": -0.32}, "methods'_agreement_beyond_0.05_eV": {"on_each_member's_sign": {"agree": 1, "disagree": 0}}}, "barrier_eV": {"count": 3, "mean": {"r²SCAN": 0.87, "PBEsol": 0.76, "RPBE": 0.82}, "r²SCAN's_range": [0.35, 1.87], "r²SCAN's_standard_error": 0.5, "methods'_agreement_beyond_0.05_eV": {"on_each_member's_sign": {"agree": 3, "disagree": 0}, "on_each_pair's_order": {"agree": 2, "disagree": 0, "too_close_to_tell": 1}}}, "activation_over_the_host's_own_atom_eV": {"count": 1, "mean": {"PBEsol": -0.54, "RPBE": -0.72}, "methods'_agreement_beyond_0.05_eV": {"on_each_member's_sign": {"agree": 1, "disagree": 0}}}}}, "hops": [{"hop": 1, "cell": 1, "between_sites_of": "Hf", "no_binding": "The guest's places with and without the vacancy are 1.8 Å apart, so the difference between two sites might count as binding.", "doubts": ["At the start, the guest lies over 1 Å from its place in the hop of the host's own atom."], "barrier_eV": {"r²SCAN": 1.87, "PBEsol": 1.54, "RPBE": 1.88}, "end_over_start_eV": {"r²SCAN": 1.54, "PBEsol": 1.26, "RPBE": 1.71}, "substitution_energy_eV": {"r²SCAN": 2.89, "PBEsol": 3.14, "RPBE": 2.64}, "barrier_of_the_host's_own_atom_eV": {"r²SCAN": 1.19, "PBEsol": 1.19, "RPBE": 1.15}, "vacancy's_formation_energy_with_no_guest_eV": {"r²SCAN": 2.81, "PBEsol": 3.36, "RPBE": 2.31}, "log10_of_the_hop's_rate_per_s": {"100 °C": {"r²SCAN": -12.3, "PBEsol": -7.9, "RPBE": -12.5, "spread": 4.6}, "400 °C": {"r²SCAN": -0.8, "PBEsol": 1.6, "RPBE": -1.0, "spread": 2.6}}, "in_r²SCAN": {"with_no_vacancy": {"distance_from_the_site_Å": 0.8, "neighbours": {"Hf": {"count": 6, "shortest_Å": 2.75, "mean_Å": 3.16}, "N": {"count": 3, "shortest_Å": 2.07, "mean_Å": 2.18}, "Si": {"count": 2, "shortest_Å": 2.33, "mean_Å": 2.39}}, "charge_e": -0.22, "volume_Å³": 17.2, "moment_μB": 0.0}, "at_the_start": {"neighbours": {"Hf": {"count": 4, "shortest_Å": 2.73, "mean_Å": 2.94}, "N": {"count": 2, "shortest_Å": 2.19, "mean_Å": 2.22}, "Si": {"count": 2, "shortest_Å": 2.21, "mean_Å": 2.41}}, "charge_e": -0.69, "volume_Å³": 20.8, "moment_μB": 0.0, "atoms_near": "N 0.06 1.67 -1.42; Si -2.03 -0.30 0.82; N 2.00 -0.96 -0.33; Si 1.32 -2.09 0.81; Hf -1.28 0.34 -2.39; Hf 1.07 -1.66 -2.00; Hf -1.49 -2.54 -0.65; Hf -0.65 -1.70 2.65; N 1.56 -0.04 2.81; Si -0.12 3.21 -0.68; N 0.55 -3.26 -0.27; N -0.58 2.39 2.49; N -1.16 -2.07 -2.62; N 0.71 -0.17 -3.47"}, "at_the_top": {"neighbours": {"Hf": {"count": 3, "shortest_Å": 3.16, "mean_Å": 3.29}, "N": {"count": 3, "shortest_Å": 2.05, "mean_Å": 2.11}, "Si": {"count": 2, "shortest_Å": 2.36, "mean_Å": 2.54}}, "charge_e": 0.22, "volume_Å³": 18.2, "moment_μB": 0.4, "cell's_moment_μB": 0.7, "moment's_size_in_each_method_μB": {"r²SCAN": 0.4, "PBEsol": 0.0, "RPBE": 0.2}, "atoms_near": "N -0.91 1.00 -1.54; N 1.04 -1.76 -0.24; N 0.29 2.16 0.52; Si -2.08 -0.95 0.61; Si -1.05 2.43 -0.58; Si 0.30 -2.91 0.84; N 0.61 -0.88 2.89; N 3.01 0.01 0.76; Hf 0.20 -2.46 -1.98; Hf -2.15 -0.46 -2.40; N -1.57 1.55 2.61; Hf 0.32 1.17 -3.22; N -0.17 -0.93 -3.43"}, "moving_most_across_the_top": "the guest", "at_the_end": {"neighbours": {"Hf": {"count": 6, "shortest_Å": 2.83, "mean_Å": 3.25}, "N": {"count": 4, "shortest_Å": 2.14, "mean_Å": 2.19}}, "charge_e": 0.48, "volume_Å³": 17.9, "moment_μB": 0.0}, "jump_Å": 2.68, "neighbours_left_behind": 5, "other_atoms_that_moved_over_1_Å": [], "band": [[0.0, 0.0], [0.1, 0.22], [0.6, 0.96], [1.2, 1.87], [1.8, 1.7], [2.2, 1.37], [2.3, 1.61], [2.7, 1.54]], "band's_warnings": ["neb_end_point"], "other_bands'_tops_eV": ["1.87"], "moved_with_spin": false, "rise_in_the_cell's_pressure_from_start_to_top_GPa": -1.1, "estimated_change_at_a_relaxed_volume_eV": {"barrier": 0.05}}, "notes_on_the_results": {"doubts": ["At the end, a host atom lies over 1 Å from its place in the hop of the host's own atom."]}}, {"hop": 2, "cell": 1, "between_sites_of": "Hf", "doubts": ["Some of these results are doubtful; see the notes after them."], "barrier_eV": {"r²SCAN": 0.35, "PBEsol": 0.35, "RPBE": 0.33}, "end_over_start_eV": {"r²SCAN": -0.35, "PBEsol": -0.48, "RPBE": -0.3}, "substitution_energy_eV": {"PBEsol": 2.14, "RPBE": 1.64}, "binding_to_the_vacancy_eV": {"PBEsol": -0.46, "RPBE": -0.32}, "activation_over_the_host's_own_atom_eV": {"PBEsol": -0.54, "RPBE": -0.72}, "barrier_of_the_host's_own_atom_eV": {"r²SCAN": 1.35, "PBEsol": 1.35, "RPBE": 1.36}, "vacancy's_formation_energy_with_no_guest_eV": {"r²SCAN": 2.23, "PBEsol": 2.63, "RPBE": 1.91}, "log10_of_the_hop's_rate_per_s": {"100 °C": {"r²SCAN": 8.2, "PBEsol": 8.1, "RPBE": 8.4, "spread": 0.3}, "400 °C": {"r²SCAN": 10.6, "PBEsol": 10.5, "RPBE": 10.7, "spread": 0.2}}, "in_r²SCAN": {"with_no_vacancy": {"distance_from_the_site_Å": 0.5, "neighbours": {"Hf": {"count": 9, "shortest_Å": 2.7, "mean_Å": 3.24}, "N": {"count": 2, "shortest_Å": 2.19, "mean_Å": 2.26}, "Si": {"count": 2, "shortest_Å": 2.51, "mean_Å": 2.54}}, "charge_e": -0.34, "volume_Å³": 19.4, "moment_μB": 0.0}, "at_the_start": {"neighbours": {"Hf": {"count": 6, "shortest_Å": 2.86, "mean_Å": 3.04}, "N": {"count": 2, "shortest_Å": 2.16, "mean_Å": 2.2}, "Si": {"count": 2, "shortest_Å": 2.58, "mean_Å": 2.64}}, "charge_e": -0.2, "volume_Å³": 20.2, "moment_μB": 0.0, "atoms_near": "N 1.97 -0.11 0.88; N -1.72 0.92 -1.10; Si 0.95 -1.41 -1.93; Si -1.12 1.57 1.88; N 0.86 2.49 -0.67; Hf 2.36 0.86 -1.37; Hf 1.85 -2.19 0.44; Hf -0.51 0.59 -2.80; Hf 1.65 2.11 1.35; N -2.78 -1.05 0.65; Hf -1.19 2.93 -0.50; Hf -2.88 -1.19 -1.34"}, "at_the_top": {"neighbours": {"Hf": {"count": 6, "shortest_Å": 2.85, "mean_Å": 3.15}, "N": {"count": 2, "shortest_Å": 2.47, "mean_Å": 2.5}, "Si": {"count": 2, "shortest_Å": 2.36, "mean_Å": 2.62}}, "charge_e": -0.38, "volume_Å³": 21.1, "moment_μB": 0.0, "atoms_near": "Si -1.00 1.79 1.16; N 2.45 -0.22 0.15; N -2.34 -0.96 -0.30; N -1.45 0.97 -2.20; Hf 2.09 1.88 0.48; Hf -1.93 -0.93 1.89; Si 0.91 -1.44 -2.32; N 1.25 2.04 -1.61; Hf -2.92 1.06 -0.55; Hf 2.32 -2.22 -0.30; N -0.24 -1.36 2.93; Hf -0.70 2.91 -1.40; Hf -2.35 -1.24 -2.31"}, "moving_most_across_the_top": "the guest", "at_the_end": {"neighbours": {"Hf": {"count": 7, "shortest_Å": 2.65, "mean_Å": 3.16}, "N": {"count": 3, "shortest_Å": 2.11, "mean_Å": 2.19}, "Si": {"count": 1, "shortest_Å": 2.38, "mean_Å": 2.38}}, "charge_e": -0.05, "volume_Å³": 18.0, "moment_μB": 0.0}, "jump_Å": 3.8, "neighbours_left_behind": 8, "other_atoms_that_moved_over_1_Å": [], "band": [[0.0, 0.0], [0.7, 0.21], [0.8, 0.14], [1.1], [1.4, 0.22], [1.4, 0.2], [2.1, -0.22], [2.7, -1.35], [2.9, -0.65], [3.0, -0.42], [3.8, -0.32]], "band's_warnings": ["neb_end_point"], "other_bands'_tops_eV": ["0.47"], "moved_with_spin": false, "rise_in_the_cell's_pressure_from_start_to_top_GPa": -0.28, "estimated_change_at_a_relaxed_volume_eV": {"barrier": 0.0}}, "notes_on_the_results": {"doubts": ["Between its ends the band dips 1.0 eV below both, so the barrier isn't that of leaving the lowest state on the way."]}}, {"hop": 3, "cell": 2, "between_sites_of": "Hf", "no_binding": "The guest's places with and without the vacancy are 1.4 Å apart, so the difference between two sites might count as binding.", "doubts": ["Some of these results are doubtful; see the notes after them."], "barrier_eV": {"RPBE": 0.25}, "end_over_start_eV": {"r²SCAN": -1.14, "PBEsol": -0.98, "RPBE": -1.18}, "substitution_energy_eV": {"r²SCAN": 2.32, "PBEsol": 2.55, "RPBE": 1.94}, "barrier_of_the_host's_own_atom_eV": {"r²SCAN": 2.84, "PBEsol": 2.73, "RPBE": 2.54}, "log10_of_the_hop's_rate_per_s": {"100 °C": {"r²SCAN": 7.7, "PBEsol": 7.6, "RPBE": 9.5, "spread": 1.9}, "400 °C": {"r²SCAN": 10.3, "PBEsol": 10.2, "RPBE": 11.3, "spread": 1.1}}, "in_r²SCAN": {"with_no_vacancy": {"distance_from_the_site_Å": 0.9, "neighbours": {"Hf": {"count": 6, "shortest_Å": 2.93, "mean_Å": 3.21}, "N": {"count": 2, "shortest_Å": 2.35, "mean_Å": 2.36}, "Si": {"count": 2, "shortest_Å": 2.33, "mean_Å": 2.33}}, "charge_e": -0.71, "volume_Å³": 21.4, "moment_μB": 0.0}, "at_the_start": {"neighbours": {"Hf": {"count": 6, "shortest_Å": 2.83, "mean_Å": 3.31}, "N": {"count": 4, "shortest_Å": 2.05, "mean_Å": 2.17}, "Si": {"count": 1, "shortest_Å": 2.35, "mean_Å": 2.35}}, "charge_e": 0.31, "volume_Å³": 18.1, "moment_μB": 0.1, "cell's_moment_μB": 0.4}, "at_the_top": {"neighbours": {"Hf": {"count": 5, "shortest_Å": 3.11, "mean_Å": 3.27}, "N": {"count": 3, "shortest_Å": 2.13, "mean_Å": 2.17}, "Si": {"count": 2, "shortest_Å": 2.37, "mean_Å": 2.48}}, "charge_e": 0.14, "volume_Å³": 18.2, "moment_μB": 0.3, "cell's_moment_μB": 0.7, "moment's_size_in_each_method_μB": {"r²SCAN": 0.3, "PBEsol": 0.0, "RPBE": 0.2}, "atoms_near": "N 0.14 -2.11 0.20; N -2.13 0.02 -0.03; N 0.02 1.32 -1.83; Si 1.10 1.65 1.29; Si -0.05 -0.16 2.58; N 2.01 -0.87 -1.90; Hf -2.45 0.53 1.84; Hf 2.18 -2.22 -0.31; Hf 1.07 2.83 -1.15; Hf 0.85 0.23 -3.28; Hf 2.65 -0.24 2.26"}, "moving_most_across_the_top": "the guest", "at_the_end": {"neighbours": {"Hf": {"count": 4, "shortest_Å": 2.85, "mean_Å": 2.92}, "N": {"count": 3, "shortest_Å": 2.02, "mean_Å": 2.27}, "Si": {"count": 1, "shortest_Å": 2.32, "mean_Å": 2.32}}, "charge_e": -0.17, "volume_Å³": 18.7, "moment_μB": 0.0}, "jump_Å": 2.81, "neighbours_left_behind": 7, "other_atoms_that_moved_over_1_Å": ["Hf 1.2"], "band": [[0.0, 0.0], [0.2, 0.13], [0.7, 0.37], [1.1, 0.0], [1.3, -0.04], [1.3, -0.92], [1.3, -1.02], [1.8, -0.73], [2.4, -0.21], [2.8, -1.08], [2.8, -1.19]], "other_bands'_tops_eV": ["0.38"], "moved_with_spin": false, "rise_in_the_cell's_pressure_from_start_to_top_GPa": 0.32, "estimated_change_at_a_relaxed_volume_eV": {"barrier": -0.01}}, "notes_on_the_results": {"doubts": ["At the end, the guest lies over 1 Å from its place in the hop of the host's own atom."]}}, {"hop": 4, "cell": 3, "between_sites_of": "Hf", "no_barrier": "The guest hardly rests at its start, as its path rises by under 0.05 eV, on the band or in the single points.", "no_binding": "The guest's places with and without the vacancy are 1.3 Å apart, so the difference between two sites might count as binding.", "substitution_energy_eV": {"r²SCAN": 2.45, "PBEsol": 2.71, "RPBE": 2.24}, "barrier_of_the_host's_own_atom_eV": {"r²SCAN": 1.84, "PBEsol": 1.82, "RPBE": 1.55}, "vacancy's_formation_energy_with_no_guest_eV": {"r²SCAN": 2.15, "PBEsol": 2.54, "RPBE": 1.77}, "in_r²SCAN": {"with_no_vacancy": {"distance_from_the_site_Å": 0.8, "neighbours": {"Hf": {"count": 7, "shortest_Å": 2.72, "mean_Å": 3.11}, "N": {"count": 4, "shortest_Å": 2.04, "mean_Å": 2.14}}, "charge_e": 0.22, "volume_Å³": 17.8, "moment_μB": 0.0, "cell's_moment_μB": 0.4}, "at_the_start": {"neighbours": {"Hf": {"count": 6, "shortest_Å": 2.72, "mean_Å": 3.12}, "N": {"count": 6, "shortest_Å": 2.08, "mean_Å": 2.21}}, "charge_e": 0.92, "volume_Å³": 13.7, "moment_μB": 0.0}}}], "run_times": ["r²SCAN relaxations and elastic bands in our DFT code, for a hop into a vacancy, 3 runs (111 atoms): 30 to 61 s each on one H200.", "searches for lower electronic states, and single points in r²SCAN, PBEsol and RPBE, in our DFT code, 8 runs (111 atoms): 88 to 155 s each on one H200.", "a search for paths on the learned potential PET-MAD-S 1.6, 4 runs (111 atoms): 660 to 1,174 s each on 4 vCPUs (AMD EPYC).", "r²SCAN relaxations and elastic bands in our DFT code, for a hop into a vacancy, 4 runs (111 atoms): 1,020 to 3,265 s each on 16 vCPUs (AMD EPYC).", "r²SCAN relaxations in our DFT code, of a guest on the host's site, 4 runs (112 atoms): 329 to 467 s each on 8 vCPUs (AMD EPYC).", "searches for lower electronic states, and single points in r²SCAN, PBEsol and RPBE, in our DFT code, 4 runs (112 atoms): 1,278 to 2,356 s each on 16 vCPUs (AMD EPYC).", "r²SCAN relaxations and elastic bands in our DFT code, for a hop into a vacancy (111 atoms): 57 s on one H100.", "r²SCAN relaxation of an element's crystal in our DFT code, 2 runs (1 to 2 atoms): 9 to 15 s each on 8 vCPUs (AMD EPYC).", "PBEsol relaxation of an element's crystal in our DFT code, 2 runs (1 to 2 atoms): 7 to 10 s each on 8 vCPUs (AMD EPYC).", "RPBE relaxation of an element's crystal in our DFT code, 2 runs (1 to 2 atoms): 9 to 11 s each on 8 vCPUs (AMD EPYC).", "searches for lower electronic states, and single points in r²SCAN, PBEsol and RPBE, in our DFT code, 3 runs (112 atoms): 42 to 48 s each on one H100."]}